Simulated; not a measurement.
{"formula": "C8H4Cl2N2", "space_group": "C2/c", "property": "Bader charges", "method": {"name": "r²SCAN+rVV10, with Bader's analysis of the density", "program": "our DFT code", "known_error": "In our tests on over 100 crystals, our DFT code's and VASP's mean charges of an element differed by 0.01 e in the median, and by about 0.3 e at most, in perchlorates, where our DFT code's match a calculation with all the electrons."}, "notes": ["Sites are numbered by element in the order of the structure's list, and are given only where an element's atoms differ by 0.05 e or more.", "A Bader charge is not an oxidation state: in a salt it's usually smaller, and in an alloy it also counts how the atoms share the space.", "Our own script averages the atoms' charges, and gives any maximum of the density on a bond between two like atoms of a non-metal or metalloid to those atoms.", "The remaining notes are on the crystal's structure and ground state.", "In a crystal of molecules, the gap in r²SCAN+rVV10 was typically 35 to 45% narrower than by G₀W₀ in our tests."], "structure": {"cell": {"a": 3.77, "b": 18.777, "c": 10.671, "beta": 94.8}, "sites": [["C", "8f", 0.1029, 0.0111, 0.3092], ["C", "8f", 0.1023, 0.1102, 0.8093], ["C", "8f", 0.1033, 0.1386, 0.3082], ["C", "8f", 0.2053, 0.076, 0.3673], ["H", "8f", 0.1319, 0.4254, 0.544], ["H", "8f", 0.1853, 0.189, 0.3511], ["N", "8f", 0.2015, 0.0516, 0.8654], ["Cl", "8f", 0.2281, 0.1898, 0.8828]], "relaxed_in": "r²SCAN+rVV10", "starting_structure": "a measured one from the Crystallography Open Database"}, "values": {"mean_charges_e": {"C": 0.32, "H": 0.09, "N": -1.27, "Cl": -0.21}, "charges_of_unlike_sites_e": {"C1": 0.5, "C2": 0.83, "C3": -0.02, "C4": -0.01, "H1": 0.12, "H2": 0.06}, "mean_basin_volumes_Å3": {"C": 9.4, "H": 6.3, "N": 15.2, "Cl": 28.7}}, "ground_state": {"method": "r²SCAN+rVV10", "program": "our DFT code", "energy_above_hull_meV_per_atom": 291, "magnetic_order": "none"}, "run_times": {"this_property": ["Our DFT code, r²SCAN+rVV10 single point with Bader charges (32 atoms, 144 k-points): 20 s on 16 vCPUs (AMD EPYC)."]}}